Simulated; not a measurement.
{"formula": "BaPt4Ge12", "space_group": "Im-3", "property": "optical response and colour of a metal", "method": {"name": "r²SCAN", "program": "dft", "known_error": "In our tests on 21 metals, its reflectance near 633 nm missed the measured one by 4 percentage points in the median, but by 19 to 28 in copper, TiN and AuAl₂, and in an earlier test by 38 in VN."}, "notes": ["The spectrum is that of independent particles, without local fields or spin–orbit coupling. The free electrons' damping isn't calculated, but taken as 0.1 eV. The transitions between bands are smeared by 0.1 eV, and their lifetimes, which would smooth peaks and dips, are left out.", "A reflectance is a flat surface's at normal incidence, and the colour is that of its mirror reflection in daylight. They and ε are means over polarisations. The film is free-standing and has that mean ε, and the sunlight is AM1.5G. The sphere is far smaller than the wavelength, and a value for a range is a mean over photon energy. The dip is the lowest clear local minimum from 390 to 750 nm, and its place is only rough.", "The lowest plasmon is taken as the first energy at which ε₁ rises through zero with an ε₂ under 2, or under 5 if that zero is sharp. The strongest peak of energy loss can lie far higher. Over 8 eV ε₁ often grazes zero, so the plasmon can be many eV wide, and another zero could have counted. Its energy hasn't been tested against measurement."], "structure": {"cell": {"a": 8.717}, "sites": [["Ba", "2a", 0, 0, 0], ["Pt", "8c", 0.25, 0.25, 0.25], ["Ge", "24g", 0, 0.1518, 0.3566]], "relaxed_in": "r²SCAN", "starting_structure": "a calculated one from the Materials Project"}, "values": {"unscreened_plasma_energy_of_free_electrons_eV": 3.43, "lowest_plasmon_eV": 16.24, "interband_onset_eV": null, "reflectance_percent": {"450 nm": 50, "550 nm": 43, "633 nm": 45, "650 nm": 48}, "permittivity_at_633_nm": {"ε1": -0.35, "ε2": 12}, "dip_in_reflectance": {"wavelength_nm": 610, "reflectance_percent": 43}, "interband_ε2": {"0.5 eV": 129, "0.75 eV": 79, "1 eV": 58, "1.25 eV": 28, "1.5 eV": 14, "2 eV": 12, "3 eV": 19, "5 eV": 7.7}, "plasmonic_quality_−ε1/ε2_at_633_nm": 0.03, "colour_CIELAB": {"L*": 73, "a*": 1, "b*": -6, "C*": 6}, "sunlight_absorbed_by_an_opaque_piece_percent": 38, "daylight_through_a_10_nm_film_percent": 31, "absorption_of_a_small_sphere_in_water_um2_per_um3": {"400 to 700 nm": 15, "700 to 1350 nm": 5.6}, "mean_interband_ε2_from_800_to_2500_nm": 56}, "ground_state": {"method": "r²SCAN", "program": "dft", "energy_above_hull_meV_per_atom": 11, "magnetic_order": "none"}, "notes_on_the_results": {"notes": ["The mean ε₁ first rises through zero at 1.97 eV, but with an ε₂ of 12 that is too damped to count as a plasmon. The lowest zero that is sharp, or has little loss, is the plasmon at 16.24 eV.", "Up to 8 eV, the mean ε₂ of the transitions between bands has a local peak of 18 at 2.9 eV. It is already over 1 at 0.3 eV, the lowest energy that is looked at, so no onset is given. A clear window, in which it stays under 1 just above the plasmon, is looked for only where the plasmon lies under 5 eV.", "Between 0.5 and 5 eV, a small sphere of it in water absorbs with its most prominent peak at 1.93 eV, where its cross-section for each volume is 17 μm² per μm³ and ε is −1.1 + 12i. By 5 eV that cross-section has risen further, to 67. The sphere's plasmon needs ε₁ near −3.5 and a small ε₂."]}, "run_times": {"this_property": ["r²SCAN single point with independent-particle optics (17 atoms, 6×6×6 k-mesh, 121 empty bands): 22 min on 4 vCPUs (AMD EPYC)."]}}